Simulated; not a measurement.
{"series": "Core levels after adsorption of the compounds M(OMe)3 on α-cristobalite SiO₂(101) with 4.9 single silanols per nm²", "what_changes": "the central atom M", "about": "These values are gathered from the members' own records, and the series may have further members that aren't given here. A pair of members is compared in the methods that have both. The methods disagree on it if two put it in opposite orders, each by more than any stated margin, and it's otherwise too close to tell if one is within that margin. Signs are counted likewise. A percentage is null where the mean size is within the margin. Agreement between methods doesn't show that they're right.", "quantities": [{"quantity": "shift of the named atom's line from the free molecule's, in eV", "methods_and_checks": ["Plane-wave PAW DFT in VASP 6.6.1, as the difference of total energies with and without a core hole, corrected on a surface for the hole's periodic images. Each functional takes the same structure, which r²SCAN+rVV10 in our DFT code relaxed, mostly from a learned potential's proposal. Each element's binding energies are tied to one measured line, so the functionals' agreement on their size shows little, and it's their changes between members that test them. The runs have a frozen core, and on our test molecules r²SCAN's 2p shifts of Al, Si, P and S were on average 6 to 7% larger than all-electron PySCF's, by up to 0.6 eV, and some metals' were off by as large a share or more. A small shift whose initial- and final-state parts nearly cancel can be off by a larger one. A member with unlike atoms of an element gives the sort that its note names. Unless the quantity names an element, that atom can be of another element from one member to the next, as the one that binds comes first. Outside metals each face has its own zero, its vacuum level, so a change of binding energy between faces includes that of their potentials, and spectra wouldn't show it as it stands. Members can differ in their site and coverage, and their own records have the known errors."], "members": [{"member": "B(OMe)3", "note": "1s of B in B(OMe)3 (which has no bond to the surface), bonded to 3 O; counted from free B(OMe)3's B bonded to 3 O; its sort is unchecked against measurements", "r²SCAN": 0.81, "HSE06": 0.81, "PBEsol": 0.77}, {"member": "Al(OMe)3", "note": "2p3/2 of Al in Al(OMe)3, bonded to 3 O, and to O of the surface; counted from free Al(OMe)3's Al bonded to 3 O; its sort is unchecked against measurements", "r²SCAN": -0.58, "HSE06": -0.62, "PBEsol": -0.61}], "agreement": {"margin": 0.1, "all methods": {"on_each_member's_sign": {"agree": 2, "disagree": 0}, "on_each_pair's_order": {"agree": 1, "disagree": 0}}, "HSE06 against r²SCAN": {"on_each_member's_sign": {"agree": 2, "disagree": 0}, "on_each_pair's_order": {"agree": 1, "disagree": 0}, "mean_difference": -0.02, "mean_absolute_difference_as_percent_of_the_mean_size": 2.9, "mean_absolute_difference_in_changes_between_members_as_percent_of_their_mean_size": 2.9}, "PBEsol against r²SCAN": {"on_each_member's_sign": {"agree": 2, "disagree": 0}, "on_each_pair's_order": {"agree": 1, "disagree": 0}, "mean_difference": -0.035, "mean_absolute_difference_as_percent_of_the_mean_size": 5.0, "mean_absolute_difference_in_changes_between_members_as_percent_of_their_mean_size": 0.7}}}, {"quantity": "O 1s binding energy from the clean face's vacuum level, in eV", "methods_and_checks": ["Plane-wave PAW DFT in VASP 6.6.1, as the difference of total energies with and without a core hole, corrected on a surface for the hole's periodic images. Each functional takes the same structure, which r²SCAN+rVV10 in our DFT code relaxed, mostly from a learned potential's proposal. Each element's binding energies are tied to one measured line, so the functionals' agreement on their size shows little, and it's their changes between members that test them. The runs have a frozen core, and on our test molecules r²SCAN's 2p shifts of Al, Si, P and S were on average 6 to 7% larger than all-electron PySCF's, by up to 0.6 eV, and some metals' were off by as large a share or more. A small shift whose initial- and final-state parts nearly cancel can be off by a larger one. A member with unlike atoms of an element gives the sort that its note names. Unless the quantity names an element, that atom can be of another element from one member to the next, as the one that binds comes first. Outside metals each face has its own zero, its vacuum level, so a change of binding energy between faces includes that of their potentials, and spectra wouldn't show it as it stands. Members can differ in their site and coverage, and their own records have the known errors."], "members": [{"member": "B(OMe)3", "note": "1s of O in B(OMe)3 (which has no bond to the surface), bonded to B and C; its sort is unchecked against measurements", "r²SCAN": 539.05, "HSE06": 539.04, "PBEsol": 539.14}, {"member": "Al(OMe)3", "note": "1s of O in Al(OMe)3, bonded to C and Al; the mean of 1 at 536.78 and 2 at 537.05 in r²SCAN; its sort is unchecked against measurements", "r²SCAN": 536.96, "HSE06": 536.92, "PBEsol": 537.06}], "agreement": {"margin": 0.1, "all methods": {"on_each_member's_sign": {"agree": 2, "disagree": 0}, "on_each_pair's_order": {"agree": 1, "disagree": 0}}, "HSE06 against r²SCAN": {"on_each_member's_sign": {"agree": 2, "disagree": 0}, "on_each_pair's_order": {"agree": 1, "disagree": 0}, "mean_difference": -0.025, "mean_absolute_difference_as_percent_of_the_mean_size": 0.0, "mean_absolute_difference_in_changes_between_members_as_percent_of_their_mean_size": 1.4}, "PBEsol against r²SCAN": {"on_each_member's_sign": {"agree": 2, "disagree": 0}, "on_each_pair's_order": {"agree": 1, "disagree": 0}, "mean_difference": 0.095, "mean_absolute_difference_as_percent_of_the_mean_size": 0.0, "mean_absolute_difference_in_changes_between_members_as_percent_of_their_mean_size": 0.5}}}, {"quantity": "C 1s binding energy from the clean face's vacuum level, in eV", "methods_and_checks": ["Plane-wave PAW DFT in VASP 6.6.1, as the difference of total energies with and without a core hole, corrected on a surface for the hole's periodic images. Each functional takes the same structure, which r²SCAN+rVV10 in our DFT code relaxed, mostly from a learned potential's proposal. Each element's binding energies are tied to one measured line, so the functionals' agreement on their size shows little, and it's their changes between members that test them. The runs have a frozen core, and on our test molecules r²SCAN's 2p shifts of Al, Si, P and S were on average 6 to 7% larger than all-electron PySCF's, by up to 0.6 eV, and some metals' were off by as large a share or more. A small shift whose initial- and final-state parts nearly cancel can be off by a larger one. A member with unlike atoms of an element gives the sort that its note names. Unless the quantity names an element, that atom can be of another element from one member to the next, as the one that binds comes first. Outside metals each face has its own zero, its vacuum level, so a change of binding energy between faces includes that of their potentials, and spectra wouldn't show it as it stands. Members can differ in their site and coverage, and their own records have the known errors."], "members": [{"member": "B(OMe)3", "note": "1s of C in B(OMe)3 (which has no bond to the surface), bonded to 3 H and O; its sort is unchecked against measurements", "r²SCAN": 292.41, "HSE06": 292.44, "PBEsol": 292.31}, {"member": "Al(OMe)3", "note": "1s of C in Al(OMe)3, bonded to 3 H and O; its sort is unchecked against measurements", "r²SCAN": 291.8, "HSE06": 291.81, "PBEsol": 291.74}], "agreement": {"margin": 0.1, "all methods": {"on_each_member's_sign": {"agree": 2, "disagree": 0}, "on_each_pair's_order": {"agree": 1, "disagree": 0}}, "HSE06 against r²SCAN": {"on_each_member's_sign": {"agree": 2, "disagree": 0}, "on_each_pair's_order": {"agree": 1, "disagree": 0}, "mean_difference": 0.02, "mean_absolute_difference_as_percent_of_the_mean_size": 0.0, "mean_absolute_difference_in_changes_between_members_as_percent_of_their_mean_size": 3.3}, "PBEsol against r²SCAN": {"on_each_member's_sign": {"agree": 2, "disagree": 0}, "on_each_pair's_order": {"agree": 1, "disagree": 0}, "mean_difference": -0.08, "mean_absolute_difference_as_percent_of_the_mean_size": 0.0, "mean_absolute_difference_in_changes_between_members_as_percent_of_their_mean_size": 6.6}}}]}